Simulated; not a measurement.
{"formula": "Ba3ZnSb2O9", "space_group": "P6_3/mmc", "property": "a calculation that gave no result", "of": {"calculation": "a search for hops in a learned potential", "settings": {"ion": "O", "by": "vacancy"}}, "method": {"name": "a search for hops in a learned potential, for the crystal as relaxed in r²SCAN", "program": "UPET 0.3.1, and the DFT code"}, "notes": ["The remaining notes are on the crystal's structure and ground state.", "The gap in r²SCAN is typically 20 to 30% too narrow, by our tests."], "structure": {"cell": {"a": 5.865, "c": 14.493}, "sites": [["Ba", "2b", 0, 0, 0.25], ["Ba", "4f", "1/3", "2/3", 0.088], ["Zn", "2a", 0, 0, 0], ["Sb", "4f", "1/3", "2/3", 0.6516], ["O", "6h", 0.5185, 0.037, 0.25], ["O", "12k", 0.1693, 0.3386, 0.5841]], "relaxed_in": "r²SCAN", "starting_structure": "a measured one from the Crystallography Open Database"}, "ground_state": {"method": "r²SCAN", "program": "dft", "energy_above_hull_meV_per_atom": 0, "magnetic_order": "none"}, "notes_on_the_results": {"notes": ["No barrier is given for O by vacancies, since the search in the learned potential failed to reach the saddle of a hop that may decide the barrier, and a second search, in PET-OMat, gave no sound path either. So DFT had no sound path to calculate. The search ran in the learned potential PET-MAD, in a supercell of 90 atoms that repeats every 10.2 Å, with the crystal's lattice held. The vacancy and its saddles were then relaxed again in a cell of 270 atoms (17.6 Å), whose energies are given. The potential has no notion of charge. The vacancy is lowest at O1. It is 0.01 eV higher at O2. Energies are counted from the vacancy's lowest form. The vacancy's lowest hops are one from O1 to O1, of 2.61 Å along a, with its saddle at 0.29 eV (1.10 in the smaller cell); one from O2 to O2, of 2.89 Å along a, at 0.32 eV (1.11 in the smaller cell); one from O1 to O2, of 2.88 Å, at 0.47 eV (1.27 in the smaller cell); one from O1 to O1, of 3.26 Å along a, at 2.40 eV (3.29 in the smaller cell); one from O1 to O2, of 4.24 Å along ⟨2 −2 1⟩, at 3.25 eV. Of 10 candidate hops, 5 were followed to a saddle. As the potential relaxes them, without DFT, the hops that it followed to a saddle cross the crystal in the ab plane at 2.40 eV, which fails a check and may be far off. That figure doesn't count as a value. Halfway along, and roughly relaxed by the potential in the smaller cell, one hop whose saddle wasn't reached lies at 1.94 eV. The search broke down there, so that is no result. The search was then repeated with PET-OMat as the potential. As the potential relaxes them, without DFT, the hops that it followed to a saddle cross the crystal in the ab plane at 2.98 eV, which fails a check and may be far off. That figure doesn't count as a value. Halfway along, and roughly relaxed by the potential in the smaller cell, one hop whose saddle wasn't reached lies at 1.75 eV. The search broke down there, so that is no result. Every barrier, place, length and energy here, but the perfect crystal's, comes from structures that the learned potential relaxed and DFT didn't. Fixed settings of the search for hops, unless a run says otherwise: BFGS relaxes the defect's forms to 0.015 eV/Å or for 150 steps, whichever comes first. Each hop is first relaxed halfway along, in up to 5 of the roomiest ways past the atoms in between. Only hops that may bear on a barrier, and a few more, get a band, by one of those ways. Another way gets one only if its middle lies below that band's top, so a lower way can be missed. A band starts with 5 to 9 images between its ends, and has springs of 1 eV/Å² and the improved tangent. FIRE moves it to 0.3 eV/Å or for 25 steps, and then, with its top image climbing and looser limits for the others, to 0.04 eV/Å or for 80 steps. A band that passes a resting place is split there. A top image that hasn't settled is then moved on its own, by BFGS. A hop is given up if its ends relax to other places, if over 0.12 eV/Å is left on its top image, or if an atom jumps over 2.2 Å between images. In a larger cell BFGS relaxes each form and saddle to 0.01 eV/Å or for 110 steps, with a saddle kept from moving along its unstable mode, or along its band if none is found. It counts as lost there if its fastest atom's distance to one of its 4 nearest neighbours changes by over 0.3 Å. Any band still running 120 minutes into the search is stopped, and so is any relaxation at 180 minutes. Fixed settings of the denser bands in PET-MAD: up to 12 hops that still have no saddle, and may decide the easiest path or the barrier that was asked for, get such bands from two starts, and keep the lower. Those have 7 to 35 images between their ends, whatever number the run has set, and springs of 5 eV/Å². FIRE moves them whole for up to 250 steps, and only then do their top images climb, by BFGS. They are given up 220 minutes into the search, and in this potential the search's other two limits on time are 180 minutes longer than usual. Within one search, any second potential only recalculates the energies, with no atom moved, and its figures aren't given here."]}, "run_times": {"this_calculation": ["The learned potential PET-MAD, relaxations and nudged elastic bands for a vacancy's hops, then single points of the smaller cell in PET-OMat (89 atoms, at least 5 paths, minima and saddles relaxed again with 269 atoms): 14 min on 16 vCPUs (AMD EPYC).", "The learned potential PET-OMat, relaxations and nudged elastic bands for a vacancy's hops, then single points of the smaller cell in PET-MAD (89 atoms, at least 5 paths, minima and saddles relaxed again with 269 atoms): 10 min on 16 vCPUs (Intel Xeon).", "Together these used 6.5 vCPU-hours."]}}